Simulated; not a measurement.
{"formula": "Mg2Cu4Ga3", "space_group": "Cmce", "property": "orbital make-up of the electronic states", "method": {"name": "r²SCAN, with Löwdin's projections of the states", "program": "our DFT code", "known_error": "In our tests on 61 crystals, our DFT code and VASP agreed within 0.05 eV on a centre and 1 point on a share nine times in ten, but another choice of orbitals often changes a share by 10 to 60% of itself, and typically moves a centre by 0.1 eV, or by 0.3 for an early metal's d and 0.7 for a metal's p."}, "notes": ["Our DFT code projects the states on free atoms' orbitals, made orthogonal by Löwdin's method, and our own script averages over energy, so counts and shares are approximate.", "A shell's centre is the mean energy of the middle 80% of its filled states, over all its element's atoms, and its marks are the means around their 10% and 90% points. Its count includes its share of the bonds, so a formally empty shell has one too.", "Energies are from the Fermi level, and states are counted down to −12 eV, or −17 for Ga 4s and Ga 4p. A shell may have gaps between its marks, so its centre is a mean and needn't be a level. Weight in a distant band can pull a mark far out, and the centre too.", "Densities of states are of both spins, and are converged to about 5%, except beside narrow peaks and in dips. Those at the Fermi level are averaged over about 0.1 eV, so beside a steep edge they take in its tail.", "The rest of the states lies in shells that aren't named, such as most elements' outer s, or in no orbital, as between the atoms. Most metals' empty p shells aren't projected on, so their neighbours' counts and shares take in part of that weight."], "structure": {"cell": {"a": 5.212, "b": 15.193, "c": 6.794}, "sites": [["Mg", "8f", 0, 0.0894, 0.3895], ["Cu", "8e", 0.25, 0.4226, 0.25], ["Cu", "8f", 0, 0.1623, 0.0105], ["Ga", "4a", 0, 0, 0], ["Ga", "8e", 0.25, 0.2555, 0.25]], "relaxed_in": "r²SCAN", "starting_structure": "a calculated one from the Alexandria database"}, "values": {"filled_shells": {"Cu 3d": {"electrons_per_atom": 9.7, "centre_eV": -3.51, "lower_mark_eV": -4.5, "upper_mark_eV": -2.6}, "Ga 4s": {"electrons_per_atom": 1.3, "centre_eV": -6.84, "lower_mark_eV": -9.7, "upper_mark_eV": -1.6}, "Ga 4p": {"electrons_per_atom": 2.9, "centre_eV": -3.48, "lower_mark_eV": -7.2, "upper_mark_eV": -0.6}}, "states_at_the_fermi_level_per_eV_per_atom": 0.33, "mean_states_per_eV_per_atom_in_ranges_from_the_fermi_level": {"−1.5 to 0 eV": 0.35, "−0.3 to 0 eV": 0.32, "0 to 0.3 eV": 0.27, "0 to 1.5 eV": 0.24}, "shares_at_the_fermi_level_percent": {"Ga 4p": 48, "Cu 3d": 14, "Ga 4s": 9, "the rest": 29}, "states_at_the_fermi_level_per_eV_per_atom_of_its_element": {"Cu 3d": 0.1, "Ga 4s": 0.089, "Ga 4p": 0.48}}, "ground_state": {"method": "r²SCAN", "program": "our DFT code", "energy_above_hull_meV_per_atom": 47, "magnetic_order": "none"}, "notes_on_the_results": {"notes": ["Within 1.5 eV of the Fermi level the density of states, per eV and atom and averaged over about 0.1 eV, is highest (0.39) at −1.00 eV. Within 1.5 eV of the Fermi level it is lowest (0.19) at +0.70 eV."]}, "run_times": {"this_property": ["Our DFT code, r²SCAN single point with density of states (18 atoms, 294 k-points, 1,690-point k-mesh for the density of states): 90 s on 16 vCPUs (Intel Xeon)."]}}